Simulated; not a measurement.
{"material": "β-Al₀.₂₅Ga₁.₇₅O₃/β-Al₀.₂₅In₀.₂₅Ga₁.₅O₃ on β-Al₀.₂₅In₀.₂₅Ga₁.₅O₃(−201)", "family": "junctions of β-Ga₂O₃'s alloys", "design": {"substrate": "beta-Al0.25In0.25Ga1.5O3", "face": "-201", "first": "beta-Al0.25Ga1.75O3", "second": "beta-Al0.25In0.25Ga1.5O3"}, "junction": "β-Al₀.₂₅Ga₁.₇₅O₃/β-Al₀.₂₅In₀.₂₅Ga₁.₅O₃ on β-Al₀.₂₅In₀.₂₅Ga₁.₅O₃(−201)", "structure": "β-gallia", "substrate": "β-Al₀.₂₅In₀.₂₅Ga₁.₅O₃", "face": "(−201)", "method": {"program": "dft", "version": "0.2.0 for most permittivities and relaxations of superlattices", "settings": "PAW at 520 eV. Each layer is relaxed in r²SCAN as a strained bulk crystal. Its band edges are those of a dielectric-dependent hybrid, which is PBE0 with its share of exact exchange set once to the inverse of the layer's electronic permittivity in r²SCAN. r²SCAN adds the shifts from a finer k-mesh and from spin–orbit coupling. The potentials at the atoms of an r²SCAN superlattice line up the two layers, whose middles are held while the interfaces relax, and the barriers are the mean of its two interfaces'."}, "check_against_measurements": {"summary": "The barrier for electrons was compared with 10 measured junctions of β-(Al,Ga)₂O₃ on β-Ga₂O₃ (Bhuiyan et al., 2020, 2021 and 2023; Wakabayashi et al., 2018), each a valence offset from photoemission plus measured gaps, with up to 52% Al, which was rounded to eighths. Its mean error was 0.07 eV in a value and 0.12 eV in a change between two junctions, but nine of the ten come from one laboratory and are uncertain by 0.15 to 0.2 eV, and four are on (100), which isn't offered here since its calculated value depends by up to 0.2 eV on where the alloy's cell is cut. The barrier for holes, on which the type of alignment rests, failed its check, and the face's effect, alloys with In or more Al, other substrates and the gaps are unchecked.", "properties": {"barrier for electrons": {"bar": "met", "least_change_taken_as_resolved": "0.2 eV"}}, "failed": {"barrier for holes": "an error in a change of 0.133 eV, against a bar of 0.06 and 0.125 for predicting no change"}}, "warnings": "An alloy is one small ordered cell, the interfaces are undoped, and the atoms don't vibrate. Whether a layer could be grown, or would relax its strain, separate or take another structure, is untested.", "definitions": "The barrier for electrons is the second layer's conduction edge less the first's, and that for holes is the first's valence edge less the second's. Of the four methods, the last is the result, and the only one that the check against measurements speaks of. The substrate only sets the lattice in the plane. Strain is positive under tension, against a lattice that in an alloy is interpolated linearly between calculated ones.", "barriers_from_the_first_layer_into_the_second_eV": {"r²SCAN": {"electrons": 0.006, "holes": -0.092}, "HSE06": {"electrons": -0.007, "holes": -0.096}, "dielectric-dependent hybrid": {"electrons": -0.009, "holes": -0.097}, "that hybrid with spin–orbit coupling": {"electrons": -0.009, "holes": -0.097}}, "calculated_alignment": "between straddling and staggered, as one barrier is under 0.1 eV", "layers": [{"material": "β-Al₀.₂₅Ga₁.₇₅O₃", "is_an_ordered_model_of_an_alloy": true, "strains_along_the_cell_vectors_in_the_plane_percent": [1.77, 1.55], "principal_strains_in_the_plane_percent": [1.55, 1.77], "strain_along_the_growth_percent": -1.27, "mean_bonds_A": {"Al–O": 1.961, "Ga–O": 2.011, "Ga–O in tetrahedra": 1.852}, "electronic_permittivity_r2scan": 3.7, "share_of_exact_exchange": 0.27, "orbitals_of_the_edges_r2scan": {"valence": {"O 2p": 0.984, "Ga 3d": 0.01}, "conduction": {"O 2s": 0.31, "O 2p": 0.026, "Al 3s": 0.042, "Ga 4s": 0.613, "Ga 4p": 0.009}}, "gap_eV": {"r²SCAN": 2.991, "HSE06": 4.125, "dielectric-dependent hybrid": 5.054, "that hybrid with spin–orbit coupling": 5.054}, "structure_before_relaxing_A": {"symbols": ["O", "O", "O", "O", "O", "O", "O", "O", "O", "O", "O", "O", "Al", "Ga", "Ga", "Ga", "Ga", "Ga", "Ga", "Ga"], "cell": [[14.927203, 0.0, 0.0], [0.0, 3.07, 0.0], [3.378872, 0.0, 4.625339]], "positions": [[3.315621, 0.0, 1.003699], [10.779223, 1.535, 1.003699], [13.207566, 0.0, 1.017575], [5.743965, 1.535, 1.017575], [8.299294, 0.0, 1.225715], [15.762895, 1.535, 1.225715], [10.006781, 0.0, 3.399624], [2.54318, 1.535, 3.399624], [5.098509, 0.0, 3.607765], [12.56211, 1.535, 3.607765], [14.990454, 0.0, 3.621641], [7.526852, 1.535, 3.621641], [5.095522, 0.0, 0.027752], [12.559124, 1.535, 0.027752], [13.210553, 0.0, 4.597587], [5.746951, 1.535, 4.597587], [14.88462, 0.0, 1.780756], [7.421019, 1.535, 1.780756], [3.421455, 0.0, 2.844584], [10.885056, 1.535, 2.844584]]}, "structure_after_relaxing_A": {"symbols": ["O", "O", "O", "O", "O", "O", "O", "O", "O", "O", "O", "O", "Al", "Ga", "Ga", "Ga", "Ga", "Ga", "Ga", "Ga"], "cell": [[14.927203, 0.0, 0.0], [0.0, 3.07, 0.0], [3.467437, 0.0, 4.612014]], "positions": [[3.421452, 0.0, 0.987992], [10.796997, 1.535, 1.016338], [13.261238, 0.0, 0.995622], [5.765073, 1.535, 0.944144], [8.296346, -0.0, 1.213718], [15.816232, 1.535, 1.207278], [10.007871, -0.0, 3.435496], [2.623572, 1.535, 3.395916], [5.181294, -0.0, 3.604519], [12.575597, 1.535, 3.613788], [15.038939, -0.0, 3.610933], [7.622157, 1.535, 3.620793], [5.094434, 0.0, 0.014388], [12.557134, 1.535, 0.022736], [13.274102, -0.0, 4.598587], [5.873782, 1.535, 4.594577], [14.939585, 0.0, 1.745496], [7.421382, 1.535, 1.75416], [3.497718, -0.0, 2.856908], [10.881494, 1.535, 2.886755]]}}, {"material": "β-Al₀.₂₅In₀.₂₅Ga₁.₅O₃", "is_an_ordered_model_of_an_alloy": true, "strains_along_the_cell_vectors_in_the_plane_percent": [0.0, 0.0], "principal_strains_in_the_plane_percent": [0.0, 0.0], "strain_along_the_growth_percent": 0.0, "mean_bonds_A": {"In–O": 2.139, "Al–O": 1.954, "Ga–O": 2.01, "Ga–O in tetrahedra": 1.847}, "electronic_permittivity_r2scan": 3.71, "share_of_exact_exchange": 0.27, "orbitals_of_the_edges_r2scan": {"valence": {"O 2p": 0.985, "Ga 3d": 0.011}, "conduction": {"O 2s": 0.303, "O 2p": 0.036, "In 5s": 0.122, "Al 3s": 0.038, "Ga 4s": 0.486, "Ga 4p": 0.013}}, "gap_eV": {"r²SCAN": 2.905, "HSE06": 4.022, "dielectric-dependent hybrid": 4.948, "that hybrid with spin–orbit coupling": 4.949}, "structure_before_relaxing_A": {"symbols": ["O", "O", "O", "O", "O", "O", "O", "O", "O", "O", "O", "O", "In", "Al", "Ga", "Ga", "Ga", "Ga", "Ga", "Ga"], "cell": [[14.927203, 0.0, 0.0], [0.0, 3.07, 0.0], [3.448167, 0.0, 4.71088]], "positions": [[3.330658, 0.0, 1.022261], [10.79426, 1.535, 1.022261], [13.222811, 0.0, 1.036394], [5.75921, 1.535, 1.036394], [8.317657, 0.0, 1.248383], [15.781258, 1.535, 1.248383], [10.057713, 0.0, 3.462497], [2.594112, 1.535, 3.462497], [5.152559, 0.0, 3.674486], [12.61616, 1.535, 3.674486], [15.044712, 0.0, 3.688619], [7.58111, 1.535, 3.688619], [5.095938, 0.0, 0.028265], [12.559539, 1.535, 0.028265], [13.279432, 0.0, 4.682614], [5.815831, 1.535, 4.682614], [14.911299, 0.0, 1.813689], [7.447697, 1.535, 1.813689], [3.464071, 0.0, 2.897191], [10.927672, 1.535, 2.897191]]}, "structure_after_relaxing_A": {"symbols": ["O", "O", "O", "O", "O", "O", "O", "O", "O", "O", "O", "O", "In", "Al", "Ga", "Ga", "Ga", "Ga", "Ga", "Ga"], "cell": [[14.927203, 0.0, 0.0], [0.0, 3.07, 0.0], [3.472715, 0.0, 4.71103]], "positions": [[3.176659, -0.0, 1.067377], [10.917996, 1.535, 0.97317], [13.200905, -0.0, 0.967886], [5.86735, 1.535, 1.168017], [8.437297, 0.0, 1.248886], [15.684191, 1.535, 1.267164], [10.265239, 0.0, 3.389681], [2.512926, 1.535, 3.514893], [5.012165, -0.0, 3.726962], [12.737675, 1.535, 3.675811], [15.110143, 0.0, 3.694786], [7.47471, 1.535, 3.644826], [5.102785, -0.0, 0.001193], [12.561932, 1.535, -0.004019], [13.391003, 0.0, 4.691], [5.689195, 1.535, 4.706026], [14.83737, -0.0, 1.828343], [7.560993, 1.535, 1.789175], [3.347508, -0.0, 2.93122], [11.111134, 1.535, 2.827907]]}}], "superlattice": {"thicknesses_A": {"β-Al₀.₂₅Ga₁.₇₅O₃": 13.8, "β-Al₀.₂₅In₀.₂₅Ga₁.₅O₃": 14.1}, "atoms_held": [1, 4, 7, 10, 13, 16, 19, 22, 25, 28, 31, 34, 37, 40, 43, 46, 49, 52, 55, 58, 61, 64, 67, 70, 73, 76, 79, 82, 85, 88, 91, 94, 97, 100, 103, 106, 109, 112, 115, 118], "structure_before_relaxing_A": {"symbols": ["O", "O", "O", "O", "O", "O", "O", "O", "O", "O", "O", "O", "O", "O", "O", "O", "O", "O", "O", "O", "O", "O", "O", "O", "O", "O", "O", "O", "O", "O", "O", "O", "O", "O", "O", "O", "Al", "Al", "Al", "Ga", "Ga", "Ga", "Ga", "Ga", "Ga", "Ga", "Ga", "Ga", "Ga", "Ga", "Ga", "Ga", "Ga", "Ga", "Ga", "Ga", "Ga", "Ga", "Ga", "Ga", "O", "O", "O", "O", "O", "O", "O", "O", "O", "O", "O", "O", "O", "O", "O", "O", "O", "O", "O", "O", "O", "O", "O", "O", "O", "O", "O", "O", "O", "O", "O", "O", "O", "O", "O", "O", "In", "In", "In", "Al", "Al", "Al", "Ga", "Ga", "Ga", "Ga", "Ga", "Ga", "Ga", "Ga", "Ga", "Ga", "Ga", "Ga", "Ga", "Ga", "Ga", "Ga", "Ga", "Ga"], "cell": [[14.927203, 0.0, 0.0], [0.0, 3.07, 0.0], [5.893253, 0.0, 27.969132]], "positions": [[3.421452, 0.0, 0.987992], [6.888889, 0.0, 5.600006], [10.356326, 0.0, 10.21202], [10.796997, 1.535, 1.016338], [14.264434, 1.535, 5.628352], [2.804668, 1.535, 10.240366], [13.261238, 0.0, 0.995622], [1.801472, 0.0, 5.607636], [5.268909, 0.0, 10.21965], [5.765073, 1.535, 0.944144], [9.23251, 1.535, 5.556158], [12.699947, 1.535, 10.168172], [8.296346, 0.0, 1.213718], [11.763783, 0.0, 5.825732], [15.23122, 0.0, 10.437746], [0.889029, 1.535, 1.207278], [4.356466, 1.535, 5.819292], [7.823903, 1.535, 10.431306], [10.007871, 0.0, 3.435496], [13.475308, 0.0, 8.04751], [16.942745, 0.0, 12.659524], [2.623572, 1.535, 3.395916], [6.091009, 1.535, 8.00793], [9.558446, 1.535, 12.619944], [5.181294, 0.0, 3.604519], [8.648731, 0.0, 8.216533], [12.116168, 0.0, 12.828547], [12.575597, 1.535, 3.613788], [16.043034, 1.535, 8.225802], [4.583268, 1.535, 12.837816], [15.038939, 0.0, 3.610933], [3.579173, 0.0, 8.222947], [7.04661, 0.0, 12.834961], [7.622157, 1.535, 3.620793], [11.089594, 1.535, 8.232807], [14.557031, 1.535, 12.844821], [5.094434, 0.0, 0.014388], [8.561871, 0.0, 4.626402], [12.029308, 0.0, 9.238416], [12.557134, 1.535, 0.022736], [1.097368, 1.535, 4.63475], [4.564805, 1.535, 9.246764], [13.274102, 0.0, 4.598587], [16.741539, 0.0, 9.210601], [5.281773, 0.0, 13.822615], [5.873782, 1.535, 4.594577], [9.341219, 1.535, 9.206591], [12.808656, 1.535, 13.818605], [14.939585, 0.0, 1.745496], [3.479819, 0.0, 6.35751], [6.947256, 0.0, 10.969524], [7.421382, 1.535, 1.75416], [10.888819, 1.535, 6.366174], [14.356256, 1.535, 10.978188], [3.497718, 0.0, 2.856908], [6.965155, 0.0, 7.468922], [10.432592, 0.0, 12.080936], [10.881494, 1.535, 2.886755], [14.348931, 1.535, 7.498769], [2.889165, 1.535, 12.110783], [13.57897, 0.0, 14.903419], [17.051685, 0.0, 19.614449], [5.597197, 0.0, 24.325479], [6.393104, 1.535, 14.809212], [9.865819, 1.535, 19.520242], [13.338534, 1.535, 24.231272], [8.676013, 0.0, 14.803928], [12.148728, 0.0, 19.514958], [15.621443, 0.0, 24.225988], [16.269661, 1.535, 15.004059], [4.815173, 1.535, 19.715089], [8.287888, 1.535, 24.426119], [3.912405, 0.0, 15.084928], [7.38512, 0.0, 19.795958], [10.857835, 0.0, 24.506988], [11.159299, 1.535, 15.103206], [14.632014, 1.535, 19.814236], [18.104729, 1.535, 24.525266], [5.740347, 0.0, 17.225723], [9.213062, 0.0, 21.936753], [12.685777, 0.0, 26.647783], [12.915237, 1.535, 17.350935], [16.387952, 1.535, 22.061965], [19.860667, 1.535, 26.772995], [15.414476, 0.0, 17.563004], [18.887191, 0.0, 22.274034], [7.432703, 0.0, 26.985064], [8.212783, 1.535, 17.511853], [11.685498, 1.535, 22.222883], [15.158213, 1.535, 26.933913], [10.585251, 0.0, 17.530828], [14.057966, 0.0, 22.241858], [17.530681, 0.0, 26.952888], [17.877021, 1.535, 17.480868], [6.422533, 1.535, 22.191898], [9.895248, 1.535, 26.902928], [15.505096, 0.0, 13.837235], [4.050608, 0.0, 18.548265], [7.523323, 0.0, 23.259295], [8.03704, 1.535, 13.832023], [11.509755, 1.535, 18.543053], [14.98247, 1.535, 23.254083], [8.866111, 0.0, 18.527042], [12.338826, 0.0, 23.238072], [15.811541, 0.0, 27.949102], [16.091506, 1.535, 18.542068], [19.564221, 1.535, 23.253098], [8.109733, 1.535, 27.964128], [10.312478, 0.0, 15.664385], [13.785193, 0.0, 20.375415], [17.257908, 0.0, 25.086445], [17.963304, 1.535, 15.625217], [6.508816, 1.535, 20.336247], [9.981531, 1.535, 25.047277], [13.749819, 0.0, 16.767262], [17.222534, 0.0, 21.478292], [5.768046, 0.0, 26.189322], [6.586242, 1.535, 16.663949], [10.058957, 1.535, 21.374979], [13.531672, 1.535, 26.086009]]}, "structure_after_relaxing_A": {"symbols": ["O", "O", "O", "O", "O", "O", "O", "O", "O", "O", "O", "O", "O", "O", "O", "O", "O", "O", "O", "O", "O", "O", "O", "O", "O", "O", "O", "O", "O", "O", "O", "O", "O", "O", "O", "O", "Al", "Al", "Al", "Ga", "Ga", "Ga", "Ga", "Ga", "Ga", "Ga", "Ga", "Ga", "Ga", "Ga", "Ga", "Ga", "Ga", "Ga", "Ga", "Ga", "Ga", "Ga", "Ga", "Ga", "O", "O", "O", "O", "O", "O", "O", "O", "O", "O", "O", "O", "O", "O", "O", "O", "O", "O", "O", "O", "O", "O", "O", "O", "O", "O", "O", "O", "O", "O", "O", "O", "O", "O", "O", "O", "In", "In", "In", "Al", "Al", "Al", "Ga", "Ga", "Ga", "Ga", "Ga", "Ga", "Ga", "Ga", "Ga", "Ga", "Ga", "Ga", "Ga", "Ga", "Ga", "Ga", "Ga", "Ga"], "cell": [[14.927203, 0.0, 0.0], [0.0, 3.07, 0.0], [5.893253, 0.0, 27.969132]], "positions": [[3.42029, -0.0, 0.944387], [6.888889, 0.0, 5.600006], [10.338076, -0.0, 10.219811], [10.779702, 1.535, 1.008406], [14.264434, 1.535, 5.628352], [2.827833, 1.535, 10.196914], [13.238554, -0.0, 0.987582], [1.801472, 0.0, 5.607636], [5.260636, 0.0, 10.236556], [5.781603, 1.535, 0.915667], [9.23251, 1.535, 5.556158], [12.676232, 1.535, 10.147513], [8.296873, -0.0, 1.196702], [11.763783, 0.0, 5.825732], [15.243985, 0.0, 10.470971], [0.88407, 1.535, 1.197715], [4.356466, 1.535, 5.819292], [7.811449, 1.535, 10.417084], [10.003939, -0.0, 3.432492], [13.475308, 0.0, 8.04751], [17.191053, 0.0, 12.587104], [2.623996, 1.535, 3.384299], [6.091009, 1.535, 8.00793], [9.480876, 1.535, 12.641795], [5.169496, -0.0, 3.591151], [8.648731, 0.0, 8.216533], [11.992917, -0.0, 12.882339], [12.567041, 1.535, 3.614275], [16.043034, 1.535, 8.225802], [4.744372, 1.535, 12.845119], [15.03423, -0.0, 3.602949], [3.579173, 0.0, 8.222947], [7.149765, 0.0, 12.843714], [7.61796, 1.535, 3.613855], [11.089594, 1.535, 8.232807], [14.35751, 1.535, 12.798568], [5.111239, -0.0, -0.013429], [8.561871, 0.0, 4.626402], [12.010528, -0.0, 9.225277], [12.529894, 1.535, 0.006512], [1.097368, 1.535, 4.63475], [4.57231, 1.535, 9.220062], [13.274253, -0.0, 4.587447], [16.741539, 0.0, 9.210601], [5.408536, 0.0, 13.840988], [5.864353, 1.535, 4.578324], [9.341219, 1.535, 9.206591], [12.642337, 1.535, 13.888528], [14.927981, -0.0, 1.725354], [3.479819, 0.0, 6.35751], [6.948994, 0.0, 10.985024], [7.427547, 1.535, 1.742981], [10.888819, 1.535, 6.366174], [14.322123, 1.535, 10.937242], [3.486497, -0.0, 2.818625], [6.965155, 0.0, 7.468922], [10.347547, -0.0, 12.092776], [10.876425, 1.535, 2.876449], [14.348931, 1.535, 7.498769], [3.099272, 1.535, 12.035417], [13.583462, 0.0, 14.944529], [17.051685, 0.0, 19.614449], [5.615136, 0.0, 24.318076], [6.417727, 1.535, 14.821901], [9.865819, 1.535, 19.520242], [13.316592, 1.535, 24.277551], [8.702588, 0.0, 14.810134], [12.148728, 0.0, 19.514958], [15.627031, -0.0, 24.208608], [16.259246, 1.535, 15.015169], [4.815173, 1.535, 19.715089], [8.312586, 1.535, 24.450518], [3.919328, 0.0, 15.108506], [7.38512, 0.0, 19.795958], [10.846671, -0.0, 24.477427], [11.163934, 1.535, 15.118183], [14.632014, 1.535, 19.814236], [18.115511, 1.535, 24.537743], [5.748632, 0.0, 17.235218], [9.213062, 0.0, 21.936753], [12.453316, -0.0, 26.728665], [12.917236, 1.535, 17.362722], [16.387952, 1.535, 22.061965], [19.931629, 1.535, 26.748618], [15.426867, 0.0, 17.574352], [18.887191, 0.0, 22.274034], [7.543236, 0.0, 26.942635], [8.225417, 1.535, 17.511658], [11.685498, 1.535, 22.222883], [15.007301, 1.535, 26.933056], [10.591384, 0.0, 17.540826], [14.057966, 0.0, 22.241858], [17.427114, -0.0, 26.944781], [17.877934, 1.535, 17.486102], [6.422533, 1.535, 22.191898], [10.080792, 1.535, 26.949503], [15.48497, -0.0, 13.849323], [4.050608, 0.0, 18.548265], [7.541547, 0.0, 23.271855], [8.067767, 1.535, 13.849182], [11.509755, 1.535, 18.543053], [14.97908, 1.535, 23.276272], [8.867955, 0.0, 18.538457], [12.338826, 0.0, 23.238072], [15.692097, -0.0, 27.937545], [16.100725, 1.535, 18.555547], [19.564221, 1.535, 23.253098], [8.272257, 1.535, 27.891873], [10.323949, 0.0, 15.686483], [13.785193, 0.0, 20.375415], [17.251905, -0.0, 25.071043], [17.956282, 1.535, 15.630793], [6.508816, 1.535, 20.336247], [10.01534, 1.535, 25.084597], [13.761789, 0.0, 16.802123], [17.222534, 0.0, 21.478292], [5.847113, 0.0, 26.177283], [6.593018, 1.535, 16.678864], [10.058957, 1.535, 21.374979], [13.336305, 1.535, 26.16118]]}}, "run_times": ["r²SCAN relaxation of a strained layer in the DFT code, 2 runs (20 atoms): 30 to 62 s each on 16 vCPUs (AMD EPYC, Intel Xeon).", "r²SCAN bands and permittivity of a strained layer in the DFT code, 2 runs (20 atoms): 53 to 164 s each on 16 vCPUs (AMD EPYC, Intel Xeon).", "r²SCAN, HSE06, dielectric-dependent hybrid and spin–orbit levels of a strained layer in the DFT code, 2 runs (20 atoms): 74 to 93 s each on 16 vCPUs (Intel Xeon).", "r²SCAN relaxation of the superlattice (120 atoms): 75 s on 16 vCPUs (AMD EPYC)."]}